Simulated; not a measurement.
{"formula": "Y2Se3", "space_group": "Fddd", "property": "refractive index and optical absorption", "method": {"name": "r²SCAN+rVV10 by independent particles, moved to HSE06's gap, without excitons, local fields, phonons or spin–orbit coupling", "program": "dft", "known_error": "In our tests on 54 crystals with direct gaps over 1.2 eV, it missed the refractive index measured below the gap by 3% on average, while Abbe numbers were about a quarter too high, and absorption near the edge was often only half the measured."}, "notes": ["The onsets share the error of HSE06's gap. In our tests on 150 semiconductors to which it gave 1 to 4 eV, HSE06 missed the measured gap by 0.3 eV on average, and was up to about 1 eV too narrow in ionic ones.", "The remaining notes are on the crystal's structure and ground state.", "The gap in r²SCAN+rVV10 is typically 20 to 30% too narrow, by our tests."], "caution": "Some of these results are doubtful; see the notes after them.", "structure": {"origin_choice": 2, "cell": {"a": 8.176, "b": 11.46, "c": 24.404}, "sites": [["Y", "16g", 0.125, 0.125, 0.0409], ["Y", "16g", 0.125, 0.125, 0.3779], ["Se", "16e", 0.368, 0.125, 0.125], ["Se", "32h", 0.1178, 0.3729, 0.2063]], "relaxed_in": "r²SCAN+rVV10", "starting_structure": "a calculated one from the Materials Project"}, "values": {"refractive_index_at_long_wavelengths": 2.52, "electronic_permittivity": 6.34, "refractive_index_at_589_nm": 2.75, "birefringence_at_long_wavelengths": 0.01, "birefringence_at_589_nm": 0.007, "abbe_number": null, "onset_of_direct_absorption_at_1_per_μm_eV": 2.82, "onset_above_band_gap_eV": 0.74, "onset_of_direct_absorption_at_10_per_μm_eV": 3.03, "direct_absorption_at_589_nm_per_μm": 0, "efficiency_of_an_ideal_solar_cell_0.5_μm_thick_by_direct_absorption_percent": 5.9}, "ground_state": {"method": "r²SCAN+rVV10", "program": "dft", "energy_above_hull_meV_per_atom": 0, "magnetic_order": "none"}, "notes_on_the_results": {"notes": ["Every transition is moved up by 0.43 eV, which makes the least direct gap 2.11 eV, as in HSE06. The band gap in HSE06 is 2.07 eV, and without phonons nothing is absorbed between the two.", "The transition across r²SCAN+rVV10's least direct gap, at Γ, is forbidden or nearly so: its Kane energy 2|p|²/m is under 0.01 eV. The first transition at that point whose mean Kane energy is 1 eV or more lies 0.96 eV higher.", "Direct absorption that is under 1 per μm, but can still matter in a thick piece, begins at the least direct gap of 2.11 eV.", "Some polarisation reaches 1 per μm at 2.68 eV, and at 2.92 eV all of them do, a spread of 0.24 eV. By axis, it is first reached at 2.68 eV along a, 2.84 eV along b and 2.92 eV along c.", "Up to 9 eV, the mean ε₂, smoothed, has peaks of 8.8 at 3.6 eV and 7.9 at 6.8 eV.", "The mean index rises by 0.2529 from 656 to 486 nm, for an Abbe number of 6.9, which doesn't count, since the crystal absorbs at or near those wavelengths.", "Sunlight (AM1.5G) offers 13.0 mA/cm² above the band gap of 2.07 eV, of which a film 500 nm thick on a mirror, with no reflection at its front, absorbs 3.7. With only the radiative loss of a perfect absorber with that gap, a film's efficiency would be 5.9%.", "Spin–orbit coupling, which is left out, narrows the least direct gap by 0.15 eV, and may move the onsets by as much. The absorption at 589 nm could then be much stronger."]}, "run_times": {"this_property": ["HSE06 single point with band energies (20 atoms, 25 k-points, bands at 1 k-point): 35 s on 32 vCPUs (AMD EPYC).", "r²SCAN+rVV10 single point with independent-particle optics, 2 runs (20 atoms, 32 k-points): 70 s (1 k-point for the optics, 77 empty bands) and 16 min (141 empty bands) on 4 vCPUs (AMD EPYC).", "Together these used 87 vCPU-minutes."]}}